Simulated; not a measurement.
{"formula": "YNbO4", "space_group": "C2/c", "property": "Bader charges", "method": {"name": "r²SCAN, with Bader's analysis of the density", "program": "our DFT code", "known_error": "In our tests on over 100 crystals, our DFT code's and VASP's mean charges of an element differed by 0.01 e in the median, and by about 0.3 e at most, in perchlorates, where our DFT code's match a calculation with all the electrons."}, "notes": ["Sites are numbered by element in the order of the structure's list, and are given only where an element's atoms differ by 0.05 e or more.", "A Bader charge is not an oxidation state: in a salt it's usually smaller, and in an alloy it also counts how the atoms share the space.", "Our own script averages the atoms' charges, and gives any maximum of the density on a bond between two like atoms of a non-metal or metalloid to those atoms.", "The remaining notes are on the crystal's structure and ground state.", "In a wide-gap oxide of Ti, V, Nb, Ta, Mo or W, the gap in r²SCAN is typically 0 to 15% below the measured edge of absorption, by our tests."], "structure": {"cell": {"a": 7.084, "b": 10.985, "c": 5.093, "beta": 131.81}, "sites": [["Y", "4e", 0, 0.1285, 0.25], ["Nb", "4e", 0, 0.6081, 0.25], ["O", "8f", 0.1604, 0.2896, 0.6617], ["O", "8f", 0.2469, 0.4675, 0.2017]], "relaxed_in": "r²SCAN", "starting_structure": "a measured one from the Crystallography Open Database"}, "values": {"mean_charges_e": {"Y": 2.31, "Nb": 2.8, "O": -1.28}, "charges_of_unlike_sites_e": {"O1": -1.25, "O2": -1.31}, "mean_basin_volumes_Å3": {"Y": 11.8, "Nb": 9.6, "O": 13.1}}, "ground_state": {"method": "r²SCAN", "program": "our DFT code", "energy_above_hull_meV_per_atom": 0, "magnetic_order": "none"}, "run_times": {"this_property": ["Our DFT code, r²SCAN single point with Bader charges (12 atoms, 288 k-points): 10 s on 4 vCPUs (AMD EPYC)."]}}